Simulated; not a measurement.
{"formula": "Sc5ZrAl6", "space_group": "Immm", "property": "optical response and colour of a metal", "method": {"name": "r²SCAN", "program": "dft", "known_error": "In our tests on 21 metals, its reflectance near 633 nm missed the measured one by 4 percentage points in the median, but by 19 to 28 in copper, TiN and AuAl₂, and in an earlier test by 38 in VN."}, "notes": ["The spectrum is that of independent particles, without local fields or spin–orbit coupling. The free electrons' damping isn't calculated, but taken as 0.1 eV. The transitions between bands are smeared by 0.1 eV, and their lifetimes, which would smooth peaks and dips, are left out.", "A reflectance is a flat surface's at normal incidence, and the colour is that of its mirror reflection in daylight. They and ε are means over polarisations. The film is free-standing and has that mean ε, and the sunlight is AM1.5G. The sphere is far smaller than the wavelength, and a value for a range is a mean over photon energy.", "The lowest plasmon is taken as the first energy at which ε₁ rises through zero with an ε₂ under 2, or under 5 if that zero is sharp. The strongest peak of energy loss can lie far higher. Over 8 eV ε₁ often grazes zero, so the plasmon can be many eV wide, and another zero could have counted. Its energy hasn't been tested against measurement."], "structure": {"cell": {"a": 4.759, "b": 6.768, "c": 14.241}, "sites": [["Sc", "2a", 0, 0, 0], ["Sc", "4i", 0, 0, 0.3361], ["Sc", "4j", 0.5, 0, 0.1691], ["Zr", "2d", 0.5, 0, 0.5], ["Al", "4h", 0, 0.2543, 0.5], ["Al", "8l", 0, 0.2471, 0.167]], "relaxed_in": "r²SCAN", "starting_structure": "a calculated one from the Alexandria database"}, "values": {"unscreened_plasma_energy_of_free_electrons_eV": 2.87, "least_unscreened_plasma_energy_over_polarisations_eV": 2.51, "polarisation_of_plasmon_and_onset": "along a", "lowest_plasmon_eV": 14.86, "interband_onset_eV": null, "reflectance_percent": {"450 nm": 56, "550 nm": 60, "633 nm": 60, "650 nm": 60}, "permittivity_at_633_nm": {"ε1": -0.06, "ε2": 30}, "interband_ε2": {"0.5 eV": 33, "0.75 eV": 23, "1 eV": 25, "1.25 eV": 24, "1.5 eV": 31, "2 eV": 29, "3 eV": 13, "5 eV": 5.0}, "plasmonic_quality_−ε1/ε2_at_633_nm": 0.0, "colour_CIELAB": {"L*": 82, "a*": -1, "b*": 3, "C*": 3}, "sunlight_absorbed_by_an_opaque_piece_percent": 43, "daylight_through_a_10_nm_film_percent": 17, "width_of_hyperbolic_range_eV": 0.0, "absorption_of_a_small_sphere_in_water_um2_per_um3": {"400 to 700 nm": 14, "700 to 1350 nm": 3.6}, "mean_interband_ε2_from_800_to_2500_nm": 26}, "ground_state": {"method": "r²SCAN", "program": "dft", "energy_above_hull_meV_per_atom": 39, "magnetic_order": "none"}, "notes_on_the_results": {"notes": ["The free electrons' plasma energy is 2.87 eV (3.1 along a, 3.0 along b and 2.5 along c). The plasmon is given for light polarised along a, where the crystal conducts best. That polarisation's ε₁ first rises through zero at 0.69 eV, but with an ε₂ of 27 that is too damped to count as a plasmon. The lowest zero that is sharp, or has little loss, is the plasmon at 14.86 eV.", "Up to 8 eV, the mean ε₂ of the transitions between bands has local peaks of 34 at 1.7 eV and 12 at 6.5 eV. For light polarised along a, the ε₂ of the transitions between bands is already over 1 at 0.3 eV, the lowest energy that is looked at, so no onset is given. A clear window, in which it stays under 1 just above the plasmon, is looked for only where the plasmon lies under 5 eV.", "Between 0.5 and 5 eV, a small sphere of it in water absorbs with its most prominent peak at 4.86 eV, where its cross-section for each volume is 93 μm² per μm³ and ε is −1.8 + 4.9i. The sphere's plasmon needs ε₁ near −3.5 and a small ε₂."]}, "run_times": {"this_property": ["r²SCAN single point with independent-particle optics (12 atoms, 243 k-points, 141 bands, k·p interpolation between the k-points): 2.1 min on 4 vCPUs (AMD EPYC)."]}}